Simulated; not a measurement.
{"formula": "C14H11Cl3N4O2", "space_group": "P-1", "property": "band gap", "method": {"name": "HSE06, without phonons or spin–orbit coupling, but for the values that name the coupling", "program": "dft", "known_error": "In our tests on crystals of molecules or rare-gas atoms, HSE06's gap was 2 to 4.6 eV narrower than our G₀W₀'s and 3.8 narrower than one measured band gap, though 0.3 above one edge of absorption."}, "notes": ["HSE06's band edges were sought on its k-mesh, at points where the ground state's bands lie at or near their edges, and where its own levels pointed to a narrower gap. So a place that symmetry doesn't fix is usually taken from those bands, and is only rough.", "Coordinates of k are in the reciprocal axes of the conventional cell."], "structure": {"cell": {"a": 8.325, "b": 8.498, "c": 11.395, "alpha": 72.43, "beta": 70.25, "gamma": 80.63}, "sites": [["C", "2i", -0.0136, 0.463, 0.3335], ["C", "2i", -0.0107, 0.6125, 0.3579], ["C", "2i", 0.0786, 0.2592, 0.0612], ["C", "2i", 0.0965, 0.9062, 0.7798], ["C", "2i", 0.1314, 0.8786, 0.8947], ["C", "2i", 0.1293, 0.1942, 0.2794], ["C", "2i", 0.1347, 0.3652, 0.2907], ["C", "2i", 0.1448, 0.671, 0.3381], ["C", "2i", 0.1943, 0.0074, 0.661], ["C", "2i", 0.3024, 0.911, 0.023], ["C", "2i", 0.2885, 0.4317, 0.2696], ["C", "2i", 0.2962, 0.5811, 0.2927], ["C", "2i", 0.3712, 0.0411, 0.7908], ["C", "2i", 0.4479, 0.1722, 0.5625], ["H", "2i", 0.0599, 0.1175, 0.3735], ["H", "2i", 0.1298, 0.3215, 0.6034], ["H", "2i", 0.1487, 0.7865, 0.3589], ["H", "2i", 0.1859, 0.8757, 0.1018], ["H", "2i", 0.2584, 0.1367, 0.2506], ["H", "2i", 0.3498, 1.0195, 0.0281], ["H", "2i", 0.4004, 0.8092, 0.0295], ["H", "2i", 0.4183, 0.6278, 0.2742], ["H", "2i", 0.4086, 0.1782, 0.4796], ["H", "2i", 0.4423, 0.2962, 0.5739], ["H", "2i", 0.4218, 0.8828, 0.4494], ["O", "2i", 0.17, 0.0419, 0.5551], ["O", "2i", 0.4976, 0.0964, 0.7917], ["N", "2i", 0.0224, 0.7763, 0.9943], ["N", "2i", 0.0416, 0.1864, 0.1896], ["N", "2i", 0.2638, 0.9469, 0.9019], ["N", "2i", 0.3307, 0.0701, 0.6766], ["Cl", "2i", 0.2128, 0.6044, 0.6379], ["Cl", "2i", 0.2429, 0.3832, 0.9795], ["Cl", "2i", 0.4836, 0.3264, 0.2109]], "relaxed_in": "r²SCAN+rVV10", "starting_structure": "a measured one from the Crystallography Open Database"}, "values": {"band_gap_eV": 4.25, "gap_type": "indirect", "valence_top_at": "zone-boundary point k = (0, 0.5, 0.5)", "conduction_bottom_at": "zone-boundary point k = (0.5, 0, 0)", "least_direct_gap_eV": 4.31, "least_direct_gap_at": "near k = (−0.19, 0.04, 0.19)", "band_gap_with_spin_orbit_eV": 4.25}, "ground_state": {"method": "r²SCAN+rVV10", "program": "dft", "energy_above_hull_meV_per_atom": 285, "band_gap_eV": 3.46, "magnetic_order": "none"}, "notes_on_the_results": {"notes": ["Spin–orbit coupling doesn't change the gap in r²SCAN on this structure, and so is taken not to change HSE06's.", "The remaining notes are on the crystal's structure and ground state.", "Its volume ends 6% smaller than in the measured structure from which it began. The calculation leaves out thermal and zero-point expansion."]}, "run_times": {"this_property": ["HSE06 single point with band energies (68 atoms, 12 k-points, bands at 9 k-points): 71 s on 32 vCPUs (Intel Xeon).", "r²SCAN single point, 2 runs (68 atoms): 18 s (18 k-points) and 53 s (72 k-points) on 16 vCPUs (Intel Xeon).", "r²SCAN single point with band energies, 3 runs (68 atoms, 18 k-points): from 39 s (bands at 30 k-points) to 64 s (bands at 68 k-points) on 16 vCPUs (Intel Xeon), summing to 2.5 min.", "r²SCAN+SOC single point with band energies (68 atoms, 18 k-points, with a search for the band edges over many further k-points): 33 s on 16 vCPUs (AMD EPYC).", "Together these used 1.8 vCPU-hours.", "Of these, the runs added for a study of the band edges with spin–orbit coupling (methods run: r²SCAN, r²SCAN+SOC) used 67 vCPU-minutes.", "A calculation may also rest on runs that weren't added for it."]}}